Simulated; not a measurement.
{"formula": "Fe5Ga", "space_group": "Cmmm", "property": "surface energy and work function", "of": {"face": "(0 0 1)", "terminations": ["3 Fe, with Fe2Ga at 1.53 Å beneath it as cut", "Fe2Ga, with 3 Fe at 1.53 Å beneath it as cut"]}, "method": {"name": "r²SCAN on a slab", "program": "dft", "known_error": "In our r²SCAN tests on four faces of Fe and Ni, work functions were 0.25 to 1.0 eV too low, and Fe's mean surface energy matched measurement; other magnets' are untested."}, "notes": ["The slab was started in the crystal's magnetic order, and no other was tried at the face.", "The surface stress is rough: in our test on one face of a metal, it went from 0.8 to 1.9 N/m with the mesh and the thickness.", "The moments are sizes, for each element's outermost atoms, however deep those lie. Each is within a sphere whose radius is about 0.4 of its atom's shortest bond, so a change in that bond at the face changes the value by that alone.", "The cut breaks 33.8 Fe–Fe (2.48 to 2.51 Å) and 16.9 Fe–Ga (2.51 to 2.55 Å) bonds per nm², for the two new faces together.", "The slab's two sides differ, so its energy and stress are their means, and any pair of numbers is in the order of the terminations.", "The slab is bare and stoichiometric. A learned potential (PET-OMat) chose its cut and starting positions, from which r²SCAN relaxed it, with its middle held. A reconstruction may have been missed, and no other thickness was tried.", "The remaining notes are on the crystal's structure and ground state.", "r²SCAN puts the magnetic metals Cr, Fe and Co too low in energy beside many of their compounds, so one that has been made can seem unstable, most of all where that element is among its competing phases.", "r²SCAN can give a metal moments that are too large, or that the real one lacks, and can choose the wrong order."], "values": {"mean_surface_energy_J_per_m2": 2.21, "work_function_eV": [3.88, 3.99], "mean_tensile_surface_stress_averaged_over_directions_N_per_m": 2.3, "outer_atoms_move_out_from_slab_middle_A": [{"Fe": 0.0}, {"Fe": -0.12, "Ga": 0.07}], "moment_within_spheres_of_topmost_atoms_μB": [{"Fe": 3.08}, {"Fe": 3.03}], "their_moment_within_spheres_in_the_crystal_μB": [{"Fe": 2.77}, {"Fe": 2.77}]}, "structure": {"cell": {"a": 3.978, "b": 11.902, "c": 3.063}, "sites": [["Fe", "2a", 0, 0, 0], ["Fe", "4i", 0, 0.329, 0], ["Fe", "4j", 0, 0.1637, 0.5], ["Ga", "2c", 0.5, 0, 0.5]], "relaxed_in": "r²SCAN", "starting_structure": "a calculated one from the Alexandria database", "slab": {"atoms": 24, "thickness_A": 12.3, "surface_cell": {"a": 3.98, "b": 6.27, "gamma": 71.5}}}, "ground_state": {"method": "r²SCAN", "program": "dft", "energy_above_hull_meV_per_atom": 23, "magnetic_order": "ferromagnetic"}, "notes_on_the_results": {"notes": ["Another cut of this face gives 2.34 J/m².", "The remaining notes are on the crystal's structure and ground state.", "The crystal lies 23 meV per atom above another structure of this formula, one built by analogy with a form of Fe₄GaAl, in space group C2/m."]}, "run_times": {"this_property": ["The learned potential PET-OMat, first guess at the structure, which DFT may not use (6 atoms): 10 s on 4 vCPUs (AMD EPYC).", "The learned potential PET-OMat, screening and relaxations of candidate slabs, 3 runs (at most 96 atoms): from 37 s (1 face) to 2.7 min (13 faces) on 16 vCPUs (AMD EPYC), summing to 4.0 min.", "r²SCAN relaxation in a fixed cell, 5 runs (spin-polarised, cell with vacuum): from 49 s (12 atoms, 120 k-points, 4 steps) to 3.6 min (48 atoms, 40 k-points, 6 steps) on 16 vCPUs (AMD EPYC), summing to 8.1 min.", "r²SCAN single point, 10 runs (spin-polarised): from 24 s (6 atoms, 2,916 k-points) to 3.2 min (48 atoms, 70 k-points, cell with vacuum) on 16 vCPUs (AMD EPYC), summing to 11 min.", "Together these used 6.2 vCPU-hours.", "These runs were for 5 cuts of its faces together."]}}